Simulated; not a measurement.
{"formula": "Fe2NiRh5", "space_group": "I4/mmm", "property": "magnetic ground state among collinear orders", "method": {"name": "r²SCAN", "program": "dft", "known_error": "On metals of V to Ni other than oxides and halides in our tests, it told rightly whether a magnet has a net moment or is an antiferromagnet in 82 of 96, made strong magnets' net moments 14% too large on average, and gave moments to 13 of 22 that have no magnetic order. Its competing phases and elements may have used any of our builds. Put on one zero, their energies agreed within 0.13 meV per atom in nine of ten, but about one magnetic run in fifty ended in another state."}, "notes": ["The moments are spins alone, and a site's is that within a sphere whose radius is about 0.4 of its atom's shortest bond.", "A label such as Rh1 counts that element's sites, in the structure's order.", "Moments that are too large can reverse the polarisation's sign, as they do in iron.", "r²SCAN puts the magnetic metals Cr, Fe and Co too low in energy beside many of their compounds, so one that has been made can seem unstable, most of all where that element is among its competing phases.", "In our tests r²SCAN made most magnetic metals' net moments too large, a few by over half. A weak moment can be several times too large, and even a large one may not be real."], "caution": "Some of these results are doubtful; see the notes after them.", "structure": {"cell": {"a": 5.332, "c": 7.418}, "sites": [["Fe", "4c", 0, 0.5, 0], ["Ni", "2a", 0, 0, 0], ["Rh", "2b", 0, 0, 0.5], ["Rh", "8f", 0.25, 0.25, 0.25]], "relaxed_in": "r²SCAN", "starting_structure": "a calculated one from the Alexandria database"}, "values": {"magnetic_order": "ferromagnetic", "kind_of_order_is_decided_in_this_method": true, "net_moment_μB_per_formula_unit": 9.51, "magnetisation_T": 1.05, "site_moments_μB": {"Fe": 3.34, "Ni": 0.84, "Rh1": 0.28, "Rh2": 0.54}, "spin_polarisation_at_fermi_level_percent": -10, "list_of_orders": [{"order": "parallel spins", "energy_meV_per_magnetic_atom": 0}, {"order": "spins opposed in none of the Fe–Fe pairs at 3.71 Å and 1/4 at 3.77 Å", "energy_meV_per_magnetic_atom": 4.1}, {"order": "spins opposed in none of the Fe–Fe pairs at 3.71 Å and all at 3.77 Å", "energy_meV_per_magnetic_atom": 47}, {"order": "spins opposed in none of the Fe–Fe pairs at 3.71 Å and half at 3.77 Å", "energy_meV_per_magnetic_atom": 48}, {"order": "spins opposed in all of the Fe–Fe pairs at 3.71 Å and none at 3.77 Å", "energy_meV_per_magnetic_atom": 52}]}, "ground_state": {"method": "r²SCAN", "program": "dft", "energy_above_hull_meV_per_atom": 42}, "notes_on_the_results": {"notes": ["By their coarse meshes of k-points, the list's energies can be several meV off.", "The polarisation is averaged over about 0.1 eV, and is negative since it favours the minority spin.", "This is the lowest state found from nine collinear starts. The list's distances and energies, per Fe or Ni atom, are from rougher runs with fewer k-points, on the structure relaxed from parallel spins. With the two compared states relaxed and with the full k-points, the best other state lies 4.1 meV per Fe or Ni atom higher. The best other state turns over less often than the simplest orders do, as with two layers up and two down, or unevenly, as with one spin in four. Against parallel spins, the lowest of the simplest lies at +41 meV per Fe or Ni atom with the full k-points. The list leaves out further states, from +65 up."]}}